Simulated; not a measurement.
{"formula": "Rb4YbI6", "space_group": "R-3c", "property": "band gap", "method": {"name": "HSE06, without phonons or spin–orbit coupling, but for the values that name the coupling", "program": "dft", "known_error": "In our tests on two compounds of divalent ytterbium, HSE06's gap without spin–orbit coupling was 0.3 and 0.85 eV narrower than the measured one."}, "notes": ["The change that spin–orbit coupling makes to the gap is from HSE06 made self-consistent with it.", "HSE06 puts ytterbium's filled 4f levels too high, so a gap that starts from them is too narrow, and far too narrow with the coupling.", "Coordinates of k are in the reciprocal axes of the conventional cell.", "The remaining notes are on the crystal's structure and ground state.", "r²SCAN binds trivalent Yb too weakly, by about 0.6 eV for each Yb atom beyond its usual error, and divalent YbCl₂ by 0.4, in our tests against measurement.", "r²SCAN puts ytterbium's filled 4f states too high, so the real gap may be much wider than r²SCAN's.", "The ground state's band edges weren't searched for again with spin–orbit coupling, so its gap with that may be too wide. The ground state's two gaps alone don't show whether spin–orbit coupling has inverted the bands."], "values": {"band_gap_eV": 3.14, "gap_type": "direct", "valence_top_at": "Γ", "conduction_bottom_at": "Γ", "least_direct_gap_eV": 3.14, "band_gap_with_spin_orbit_eV": 2.5, "least_direct_gap_with_spin_orbit_eV": 2.5}, "structure": {"cell": {"a": 13.993, "c": 17.349}, "sites": [["Rb", "6a", 0, 0, 0.25], ["Rb", "18e", 0.3817, 0, 0.25], ["Yb", "6b", 0, 0, 0], ["I", "36f", 0.0335, 0.1963, 0.396]], "relaxed_in": "r²SCAN+rVV10", "starting_structure": "a calculated one from the Materials Project"}, "ground_state": {"method": "r²SCAN+rVV10", "program": "dft", "energy_above_hull_meV_per_atom": 0, "band_gap_eV": 0.96, "band_gap_with_spin_orbit_eV": 0.41, "magnetic_order": "none"}, "notes_on_the_results": {"notes": ["The valence bands are as high at the zone-boundary point k = (0, 0.5, 1), to within 0.01 eV."]}, "run_times": {"this_property": ["HSE06 single point with band energies, 2 runs (22 atoms): 3.4 min (2×2×2 k-mesh, bands at 1 k-point) and 11 min (3×3×3 k-mesh, bands at 4 k-points) on 32 vCPUs (AMD EPYC).", "HSE06+SOC single point with band energies (22 atoms, 3×3×3 k-mesh, bands at 1 k-point): 3.6 h on 8 vCPUs (Intel Xeon).", "Together these used 36 vCPU-hours."]}}